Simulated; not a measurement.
{"formula": "Sr3In5", "space_group": "Cmcm", "property": "Seebeck coefficient against doping and temperature", "of": {"carriers": "holes"}, "method": {"name": "Boltzmann equation at a constant relaxation time, on HSE06's bands with spin–orbit coupling, as our own script fitted them to its levels and r²SCAN's", "program": "The DFT code and BoltzTraP2 26.3.1", "known_error": "In our tests on five undoped semimetals at 300 K, it had the wrong sign in two, and missed the measured coefficients by 8 to 79 μV/K, while it gave another, Fe₂VAl, a false gap of about 1 eV. In later tests with the DFT code on ScAs and WSi₂, whose bands overlap by over 1 eV, it had the right signs, and missed their small coefficients by up to 7 μV/K. Our only test on a doped crystal whose bands overlap by over 0.1 eV in r²SCAN was Cu₃SbSe₄, which is really a semiconductor, and there it missed measured coefficients by up to 370 μV/K. Our checks add no k-points between the lines that a note describes, so a value can occasionally be off by several times what they show, above all where many bands cross near an edge, as in a supercell."}, "notes": ["Each mass is that of one parabolic band with as many holes and the same conductivity or Seebeck coefficient. Those are of the holes alone, and count the undoped crystal's own among them.", "The values without an axis are for grains of all orientations side by side.", "While one sign of carrier conducts, the coefficient depends on how the relaxation time changes with energy, and not on its length. The second set of values has scattering in proportion to the density of states, which in doped crystals missed measurements by more, nearly always falling short, and sometimes had the wrong sign. Among undoped semimetals it had the measured sign in CoSi, NbP, NbAs, TaAs and ScAs, but on r²SCAN's bands not in Fe₂VAl.", "Doping only moves the Fermi level in the static crystal's bands, which is crude at 10²¹ per cm³. Phonon drag and polarons are left out, and whether the crystal can be so doped or so heated isn't calculated."], "caution": "Some of these results are doubtful; see the notes after them.", "structure": {"cell": {"a": 4.981, "b": 12.007, "c": 16.772}, "sites": [["Sr", "4c", 0, 0.1347, 0.25], ["Sr", "8f", 0, 0.412, 0.1091], ["In", "4c", 0, 0.8443, 0.25], ["In", "8f", 0, 0.1162, 0.0333], ["In", "8f", 0, 0.2914, 0.6013]], "relaxed_in": "r²SCAN", "starting_structure": "a calculated one from the Materials Cloud three-dimensional crystals database, as copied in the data set Massive Atomic Diversity"}, "values": {"net_doping_per_cm3": [1e+18, 1e+19, 1e+20, 1e+21], "seebeck_coefficient_microvolt_per_K": {"300 K": [5, 5, 4, 3], "600 K": [12, 12, 11, 8], "900 K": [19, 19, 18, 14]}, "seebeck_coefficient_with_scattering_by_density_of_states_microvolt_per_K": {"300 K": [0, 0, 0, 2], "600 K": [4, 4, 4, -1], "900 K": [9, 9, 8, -1]}, "seebeck_coefficient_by_axis_microvolt_per_K": {"a": {"300 K": [3, 3, 2, 1], "600 K": [9, 9, 8, 3], "900 K": [16, 15, 14, 8]}, "b": {"300 K": [4, 4, 4, 5], "600 K": [7, 7, 7, 10], "900 K": [11, 11, 11, 15]}, "c": {"300 K": [11, 11, 10, 8], "600 K": [23, 23, 22, 18], "900 K": [33, 33, 33, 26]}}, "conductivity_over_relaxation_time_1e18_per_ohm_m_s": {"300 K": [140, 140, 140, 150], "600 K": [140, 140, 140, 150], "900 K": [140, 140, 140, 150]}, "conductivity_over_relaxation_time_by_axis_1e18_per_ohm_m_s": {"a": {"300 K": [260, 260, 260, 260], "600 K": [250, 250, 250, 260], "900 K": [240, 240, 240, 260]}, "b": {"300 K": [70, 70, 70, 75], "600 K": [71, 71, 71, 76], "900 K": [71, 71, 72, 76]}, "c": {"300 K": [97, 97, 98, 110], "600 K": [95, 95, 97, 110], "900 K": [94, 94, 96, 110]}}, "undoped_seebeck_coefficient_microvolt_per_K": {"300 K": 5, "600 K": 12, "900 K": 19}, "undoped_seebeck_coefficient_with_scattering_by_density_of_states_microvolt_per_K": {"300 K": 0, "600 K": 4, "900 K": 9}, "undoped_seebeck_coefficient_by_axis_microvolt_per_K": {"a": {"300 K": 3, "600 K": 9, "900 K": 16}, "b": {"300 K": 4, "600 K": 7, "900 K": 11}, "c": {"300 K": 11, "600 K": 23, "900 K": 33}}, "undoped_conductivity_over_relaxation_time_1e18_per_ohm_m_s": {"300 K": 140, "600 K": 140, "900 K": 140}, "undoped_conductivity_over_relaxation_time_by_axis_1e18_per_ohm_m_s": {"a": {"300 K": 260, "600 K": 250, "900 K": 240}, "b": {"300 K": 70, "600 K": 71, "900 K": 71}, "c": {"300 K": 97, "600 K": 95, "900 K": 94}}, "undoped_carriers_of_each_sign_per_cm3": {"300 K": 2.2e+21, "600 K": 2.2e+21, "900 K": 2.2e+21}, "fermi_level_below_the_valence_band_top_eV": {"300 K": [0.68, 0.68, 0.69, 0.8], "600 K": [0.68, 0.68, 0.69, 0.8], "900 K": [0.68, 0.68, 0.69, 0.79]}, "conductivity_mass_in_electron_masses": {"300 K": [0.61, 0.61, 0.62, 0.75], "600 K": [0.62, 0.62, 0.63, 0.75], "900 K": [0.64, 0.64, 0.65, 0.75]}, "seebeck_mass_in_electron_masses": {"300 K": [0.39, 0.39, 0.35, 0.34], "600 K": [0.46, 0.46, 0.44, 0.4], "900 K": [0.51, 0.51, 0.5, 0.46]}, "highest_power_factor_over_relaxation_time_1e10_W_per_m_K2_s": {"300 K": 0.35, "600 K": 1.9, "900 K": 4.8}, "doping_at_that_power_factor_per_cm3": {"300 K": 1e+17, "600 K": 1e+17, "900 K": 1e+17}, "seebeck_coefficient_at_that_power_factor_microvolt_per_K": {"300 K": 5, "600 K": 12, "900 K": 19}, "overlap_of_these_bands_eV": 1.66}, "ground_state": {"method": "r²SCAN", "program": "dft", "energy_above_hull_meV_per_atom": 3, "magnetic_order": "none"}, "notes_on_the_results": {"notes": ["The bands are r²SCAN's, corrected by a fit to HSE06's own levels at 60 k-points. Near the edges the fit misses a point that is left out of it by about 17 meV, on average.", "The bands have an overlap of 1.66 eV. A narrow gap or an overlap can change much with the method, and these results with it. HSE06 was made self-consistent on a thin k-mesh, which can widen a narrow gap by about 0.05 eV.", "The sums count the calculated bands' states within 1.2 eV of the band edges, with BoltzTraP2's limit on the Fermi function's argument (fd._FD_XMAX) set to 60. For the second set, our script finds the mean squared velocity at each energy in bins of 0.005 meV, on up to eight randomly shifted k-meshes.", "BoltzTraP2 interpolated the bands from 2,623 k-points that symmetry leaves distinct, and misses further points in and around the overlap by about 3 meV. The crystal's lattice planes lie up to 16.8 Å apart, so each k-point near a band edge was put on a line of 16 across the zone, at right angles to those planes. As a check, the sums were repeated with lines of half as many, and with a Fourier series that is smoother from one line to the next, and on a coarser mesh of the interpolated bands, each time with other random shifts. That changes the given tables of Seebeck coefficients and conductivities by 3% or less, with a coefficient's size taken as at least 86 μV/K and at most 500.", "If the real crystal has a gap, even HSE06 may leave it too narrow or closed, since the structure was relaxed without one, which can move the bonds that set it.", "The undoped crystal's own electrons and holes change the coefficient by 10 μV/K or more up to 10²¹ per cm³ at 300 K, up to 10²¹ at 600 K and up to 10²¹ at 900 K, and the second set's often at heavier doping and lower temperature too. Those values hang on the overlap, and on giving electrons and holes the same relaxation time.", "The undoped values hang on the overlap, and the coefficient above all on the assumption that electrons and holes have the same relaxation time.", "The highest power factor is sought among the dopings of 10¹⁷ to 10²¹ per cm³ that give the coefficient the carriers' own sign, and leave the Fermi level within 0.5 eV of the overlap. At 300, 600 and 900 K it is still rising at one of those limits. At 300, 600 and 900 K its coefficient is under 100 μV/K in size, so the carriers' own conduction of heat would leave a poor thermoelectric."]}, "run_times": {"this_property": ["r²SCAN+SOC single point with band energies, 15 runs (16 atoms, 120 k-points): from 32 s (bands at 4 k-points) to 93 s (bands at 62 k-points) on 16 vCPUs (AMD EPYC), summing to 18 min.", "Gaussian-process model of a hybrid's correction to the bands, 5 runs: 2 s each on 4 vCPUs (AMD EPYC), summing to 10 s.", "HSE06+SOC single point with band energies, 9 runs (16 atoms, 12 k-points, bands at 6 k-points, light settings): 78 s to 2.1 min each on 32 vCPUs (AMD EPYC), summing to 15 min.", "r²SCAN+SOC single point with band energies, 26 runs (16 atoms, 120 k-points): from 67 s to 5.0 min (both of those: bands at 76 k-points) on 16 vCPUs (Intel Xeon), summing to 62 min.", "BoltzTraP2, band interpolation and Boltzmann transport, 4 runs (16 atoms, 22 bands): from 73 s to 3.3 min (both of those: 2,623 irreducible k-points) on 4 vCPUs, summing to 7.7 min.", "Together these used 30 vCPU-hours."]}}